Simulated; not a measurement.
{"fragment": "H", "formula": "H", "covered_by": "H*, 6 in the cell, or 5.2 a nm²", "face": "NiSi(111)", "about": "Part of a network of reactions for the thermal atomic layer deposition of NiSi on itself. The slab was cut from the crystal at rev-vdW-DF2's lattice (a = 5.156, b = 3.364, c = 5.600 Å), and is 8.2 Å thick, with its lowest 57% of atoms held and Ni and Si outermost. In rev-vdW-DF2 it had the lowest surface energy, by only 1 to 3%, of 39 endings of 9 low-index faces that aren't polar, each in its smallest cell, at chemical potentials midway between those of the film's equilibria with its two neighbouring solids. In rev-vdW-DF2's tests of this slab with Cl, CO and an adatom, a finer k-mesh than the energies' moved an energy of adsorption by up to 0.01 eV (0.8%), a wider cell (where the site was the same) by 0.009 eV (0.7%), and more held layers by 0.03 eV (2.3%), where the percentages are of those energies' mean size.", "method": "Plane-wave PAW DFT in our DFT code. rev-vdW-DF2 made the structures and vibrations, from starts that learned potentials proposed, and r²SCAN+rVV10, optB88-vdW and RPBE are single points on those structures. optB88-vdW is close kin to rev-vdW-DF2, so their agreement shows little. RPBE has no dispersion, so it binds large fragments too weakly, to the slab and to each other. A star marks what is adsorbed. Energies are electronic, with no zero-point energy unless they say so. PET-MAD ran with D3 dispersion. The slab is Ni42Si48, with its lowest 51 atoms held, in a cell of 1.16 nm² by 22.5 Å, with a dipole correction. Its k-mesh is 2×2 shifted for structures and 3×3 shifted for energies, which are extrapolated from a Gaussian smearing of 0.2 eV. Each energy had a search for lower electronic states. rev-vdW-DF2's also tested for a magnet, and the other methods have spin only where it found one. In a bond or a structure the slab's atoms are marked (s) and the layer's (l), and z is from the slab's highest atom under the layer alone. Atoms count as bonded within 1.22 times the sum of their covalent radii plus 0.1 Å, and hollows of different stacking aren't told apart. Wavenumbers are with the slab held still, so by the reduced mass the stretch of a bond to one of its atoms is too low, by up to about half where that atom is much the lighter. The layer is held still too, so the stretch of a heavy atom's bond to one of its light atoms can be several times too low. The layer's copies are spectators, and whatever the equation names is added to them. Every structure has that same count, which stay whole on the slab but are arranged anew, and its energy is taken against the layer alone, as its own search arranged it, which needn't be the lowest way. What is added can squeeze the spectators into the rest of a small cell, which can cost more than on a wide face at this coverage. Only a metal atom that is added, bare or in a complex, may bond to spectators, and not if one of its ligands is their like. Any other bond to one counts as another species, and so as another step. Whether such a layer would form, or last at a process's temperature, isn't tested here.", "the_layer_alone_in_rev-vdW-DF2": {"copies_by_their_bonds": {"H to 1 Si": 6}}, "known_errors": ["Against 9 binding energies of H, O and small molecules on Ru, Rh and Ir, derived from measurements, the mean absolute error was 0.33 eV (29% of the mean size) in rev-vdW-DF2, 0.49 (43%) in r²SCAN+rVV10, 0.33 (29%) in optB88-vdW and 0.29 (25%) in RPBE. In rev-vdW-DF2, all of them were too strong. RPBE's error is mostly that of NH₃ and two alkanes, which it binds too weakly or not at all. In rev-vdW-DF2, 7 differences between them of over 0.2 eV (0.61 on average) were 25% off, and 100% had the right sign. So rev-vdW-DF2 missed our pass mark (0.2 eV and 25%, with differences under 50% off and 85% right in sign). Trends between faces are barely tested. No measured case had a halogen, a precursor or a large ligand, or was on Mo or a compound.", "That check is of clean faces. Among spectators only two values were checked, water's binding among O on Ru and CO's barrier to burning among O on Rh (with 0.44 of a layer, against the measured 0.5), and the mean absolute error was 0.18 eV (20% of the mean size) in rev-vdW-DF2, 0.33 (37%) in r²SCAN+rVV10, 0.18 (21%) in optB88-vdW and 0.27 (30%) in RPBE. These are too few for a pass.", "A lower arrangement may exist. A fragment that is no step's reactant has seldom had such a start.", "Of 161 random states and tops on covered faces, a search twice as long from another seed found one lower by over 0.1 eV for 29 (18%), by 1.12 eV at most, and only a higher one for 25. It found one for 1 of the 2 that had none.", "In 14 random cases with no spin in the narrower cells, VASP's r²SCAN+rVV10 gave the saddles' heights over their two ends within 0.008 eV of this program's on average (1.0% of their mean size), and 0.04 eV at worst."], "search": "The learned potential PET-MAD relaxed 62 starts, and then 32 changes to the lowest. Some were set aside, as a spectator rose out of contact with the slab (6 starts). Another learned potential relaxed the lowest again. DFT relaxed 5 of the proposed structures.", "reaction": "0.5 H2(g) → H*", "its_energy_eV": {"covered": {"rev-vdW-DF2": 0.0, "r²SCAN+rVV10": -0.07, "optB88-vdW": 0.0, "RPBE": 0.11, "range": "0.18 eV, of values near zero (0.07 eV without RPBE)", "signs": "differ, but only by RPBE's"}, "clean": {"rev-vdW-DF2": -0.61, "r²SCAN+rVV10": -0.74, "optB88-vdW": -0.61, "RPBE": -0.53}}, "rise_from_the_clean_face_eV": {"rev-vdW-DF2": 0.61, "r²SCAN+rVV10": 0.68, "optB88-vdW": 0.61, "RPBE": 0.63, "range": "0.07 eV, 11% of their mean size (0.07 eV without RPBE)", "signs": "agree"}, "in_rev-vdW-DF2": {"bonded": "H to 1 Si", "bonded_on_the_clean_face": "H to 1 Si", "bonds_to_the_slab_Å": {"H1–Si(s)": [1.51]}, "bader_charge_e": -0.62, "work_function_eV": {"the_layer_alone": 4.95, "with_it": 4.95}, "wavenumbers_cm-1": "503 630 2018", "to_the_nearest_spectators_Å": ["H1–H(l) 2.36", "H1–H(l) 3.39", "H1–H(l) 3.50"], "structure_Å": "H1 0.00 0.00 1.14; Si(s) 0.63 -0.19 -0.21; H(l) -0.53 2.30 1.19; H(l) 0.12 -3.38 1.43; H(l) 1.84 2.96 1.46"}, "run_times": ["a search for a fragment's layers with the learned potential PET-MAD (117 atoms): 1,780 s on 16 vCPUs (AMD EPYC).", "anneals by molecular dynamics, and relaxations with a learned potential, and not DFT (96 atoms): 112 s on one shared H100.", "relaxations with a learned potential, and not DFT, 2 runs (96 to 97 atoms): 1 s each on one shared H100.", "rev-vdW-DF2 relaxation of a slab in our DFT code, 10 runs (96 to 97 atoms): 45 to 159 s each on 16 vCPUs (AMD EPYC, Intel Xeon).", "rev-vdW-DF2 single point on a slab in our DFT code, with a search for lower electronic states, 4 runs (96 to 97 atoms): 27 to 411 s each on 16 vCPUs (AMD EPYC, Intel Xeon).", "a search for a fragment's poses with the learned potential PET-MAD (91 atoms): 100 s on 16 vCPUs (AMD EPYC).", "a search for a fragment's poses among spectators with the learned potential PET-MAD (97 atoms): 233 s on 16 vCPUs (Intel Xeon).", "r²SCAN+rVV10 single point on a slab in our DFT code, with a search for lower electronic states, 2 runs (96 to 97 atoms): 184 to 430 s each on 16 vCPUs (AMD EPYC, Intel Xeon).", "optB88-vdW single point on a slab in our DFT code, with a search for lower electronic states, 2 runs (96 to 97 atoms): 39 to 50 s each on 16 vCPUs (AMD EPYC, Intel Xeon).", "RPBE single point on a slab in our DFT code, with a search for lower electronic states, 2 runs (96 to 97 atoms): 47 to 49 s each on 16 vCPUs (AMD EPYC, Intel Xeon).", "rev-vdW-DF2 force constants of an adsorbate by finite differences in our DFT code (97 atoms): 93 s on 16 vCPUs (AMD EPYC)."]}